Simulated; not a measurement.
{"formula": "Rb2Hg2PdBr4Cl4", "space_group": "C2/m", "property": "Bader charges", "method": {"name": "r²SCAN+rVV10, with Bader's analysis of the density", "program": "our DFT code", "known_error": "In our tests on over 100 crystals, our DFT code's and VASP's mean charges of an element differed by 0.01 e in the median, and by about 0.3 e at most, in perchlorates, where our DFT code's match a calculation with all the electrons."}, "notes": ["A Bader charge is not an oxidation state: in a salt it's usually smaller, and in an alloy it also counts how the atoms share the space.", "Our own script averages the atoms' charges, and gives any maximum of the density on a bond between two like atoms of a non-metal or metalloid to those atoms.", "The values leave out spin–orbit coupling.", "The remaining notes are on the crystal's structure and ground state.", "In our tests on compounds of Rh, Ir, Pd, Pt or Au with oxygen or a halogen, the gap in r²SCAN+rVV10 was typically 30 to 50% narrower than HSE06's, which may itself be too wide."], "structure": {"cell": {"a": 11.681, "b": 6.802, "c": 9.956, "beta": 109.31}, "sites": [["Rb", "4i", 0.3905, 0, 0.1573], ["Hg", "4i", 0.1304, 0, 0.3967], ["Pd", "2a", 0, 0, 0], ["Br", "4i", 0.094, 0, 0.702], ["Br", "4i", 0.3539, 0, 0.5041], ["Cl", "8j", 0.1303, 0.2382, 0.1332]], "relaxed_in": "r²SCAN+rVV10", "starting_structure": "a calculated one from the Open Quantum Materials Database"}, "values": {"mean_charges_e": {"Rb": 0.87, "Hg": 0.74, "Pd": 0.65, "Br": -0.4, "Cl": -0.57}, "mean_basin_volumes_Å3": {"Rb": 27.0, "Hg": 23.2, "Pd": 18.5, "Br": 35.0, "Cl": 28.5}}, "ground_state": {"method": "r²SCAN+rVV10", "program": "our DFT code", "energy_above_hull_meV_per_atom": 0, "magnetic_order": "none"}, "run_times": {"this_property": ["Our DFT code, r²SCAN+rVV10 single point with Bader charges (13 atoms, 108 k-points): 18 s on 16 vCPUs (Intel Xeon)."]}}